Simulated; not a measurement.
{"formula": "GeSiSe3", "space_group": "P-31m", "property": "one free layer's structure and bands, and the energy to peel it off the crystal", "method": {"name": "r²SCAN+rVV10", "program": "dft", "known_error": "In our tests its exfoliation energies lay within the wide scatter of measurements for three crystals and 35% under the one measurement for a fourth, and of gapless layers only graphene has been compared, whose work function it put 0.3 eV too low."}, "notes": ["The layer's values leave out spin–orbit coupling.", "The shortest contact between the crystal's layers is Se–Se.", "The layer was relaxed with about 14 Å of vacuum between its images, keeping its symmetry, and wasn't tested for distortions or unstable vibrations. Its cell is converged to about 0.3% by its stress, with any steps made between relaxations in fixed cells.", "The space group and the ground state are the bulk crystal's, as are the sizes of the errors in the later notes, though their warnings about the method hold for the layer too."], "caution": "Some of these results are doubtful; see the notes after them.", "values": {"exfoliation_energy_meV_per_Å2": 20.3, "exfoliation_energy_meV_per_atom": 71, "exfoliation_energy_from_a_better_stacking_meV_per_Å2": 21.4, "layer_band_gap_eV": 0.0, "layer_work_function_eV": 5.38, "layer_magnetic_order": "none", "layer_thickness_between_outermost_nuclei_Å": 3.51, "layer_strain_when_freed_percent": -0.2, "layer_spacing_in_the_crystal_Å": 6.65, "shortest_contact_between_layers_Å": 3.72}, "structure": {"free_layer": {"layer_group_in_its_standard_setting": "p-31m", "cell": {"a": 6.352, "b": 6.352, "gamma": 120.0}, "columns": ["element", "x", "y", "height_Å"], "atoms": [["Ge", 0.3333, 0.6667, 0.0], ["Ge", 0.6667, 0.3333, 0.0], ["Si", 0.0, 0.0, -1.142], ["Si", 0.0, 0.0, 1.142], ["Se", 0.0, 0.3446, -1.754], ["Se", 0.3445, 0.0, -1.754], ["Se", 0.6555, 0.6554, -1.754], ["Se", 0.0, 0.6554, 1.754], ["Se", 0.3445, 0.3446, 1.754], ["Se", 0.6555, 0.0, 1.754]], "relaxed_in": "r²SCAN+rVV10"}, "bulk_crystal": {"cell": {"a": 6.365, "c": 6.653}, "sites": [["Ge", "2c", "1/3", "2/3", 0], ["Si", "2e", 0, 0, 0.1716], ["Se", "6k", 0.3441, 0, 0.2636]], "relaxed_in": "r²SCAN+rVV10", "starting_structure": "a calculated one from the Alexandria database"}}, "ground_state": {"method": "r²SCAN+rVV10", "program": "dft", "energy_above_hull_meV_per_atom": 86, "magnetic_order": "none"}, "notes_on_the_results": {"notes": ["By an estimate from runs of rigid layers, the crystal would gain 1.1 meV/Å² by sliding its layers to another stacking."]}, "run_times": {"this_property": ["r²SCAN+rVV10 single point, 5 runs (10 atoms, 810 k-points): 10 to 37 s each on 16 vCPUs (AMD EPYC), summing to 1.9 min.", "r²SCAN+rVV10 single point, 2 runs (10 atoms, 81 k-points, cell with vacuum): 16 to 19 s each on 4 vCPUs (AMD EPYC).", "r²SCAN+rVV10 relaxation in a fixed cell, 3 runs (10 atoms, 81 k-points, cell with vacuum): from 8 s (4 steps) to 14 s (3 steps) on 16 vCPUs (AMD EPYC), summing to 32 s.", "r²SCAN+rVV10 single point with band energies (10 atoms, 81 k-points, bands at 54 k-points, cell with vacuum): 12 s on 16 vCPUs (AMD EPYC).", "Together these used 44 vCPU-minutes."]}}